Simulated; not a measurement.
{"material": "amorphous Ta₇₄Zr₂₆ oxide", "nominal_atomic_percent": {"O": 70.33, "Ta": 21.96, "Zr": 7.72}, "how_its_cells_were_made": "The learned potential PET-MAD-S 1.6 cooled 6 melts of about 100 atoms (starting temperature 4100 to 4500 K) at 91 to 99 K/ps, with its pressure corrected to DFT's, to 45% of their starting temperature, and then to 300 K in a few ps. VASP, in r²SCAN+rVV10 without spin, then relaxed each glass's atoms and volume at 0 K. Springs kept the hot anions from pairing. So fast a quench leaves more disorder than a real glass has, and the composition may really crystallise or unmix.", "cells": 6, "density": {"method": "The volume that VASP's r²SCAN+rVV10 gave after the learned potential's quench.", "known_error": "It was 4% from the measured density (root mean square) in 45 oxide glasses and dense films.", "g_per_cm3": 7.27}, "thermal_conductivity": {"method": "Calculated by the harmonic theory of Allen and Feldman, in r²SCAN+rVV10 without spin, by our plane-wave PAW DFT code. That relaxed each cell's atoms again at its volume, to 0.003 eV/Å, and found its force constants by perturbation theory, at 500 eV and Γ. They were interpolated to 4×4×4 wavevectors, with the long-ranged forces of the Born charges. A mode's diffusivity sums its couplings to the others by the heat flux, and we gave that sum's delta function a Gaussian's standard deviation of 1.1 to 1.2 meV, which is four spacings of the lower half of the modes. The modes have Bose–Einstein statistics, and the structure is frozen at every temperature. Anharmonicity, the long free paths of sound waves, any electrons' heat and a film's interfaces are left out.", "known_error": "It usually reads low, and it failed its check on films. For about 55 bulk oxide glasses at room temperature, it gave a median 0.8 of the measured value, and 0.65 to 1.1 for eight in ten. About a quarter of those were measured as diffusivities, which we multiplied by our own heat capacities. For 19 oxide and nitride films the median was 0.8 too, but that range was 0.5 to 1.6, and it predicted the changes between one laboratory's films no better than assuming none. In–Zn and In–Ga–Zn oxides read 0.45 to 0.75, and no oxide of Hf or Zr could be checked. Other temperatures are nearly unchecked, and the cold values can be much lower still, as Si₃N₄'s was at 100 K.", "numerical_tests": "In tests on three to fourteen oxide cells each, other k-points, a higher cutoff or HSE06 moved the value at 300 K by under 2%. Twice the atoms moved Al₂O₃'s by 2%, and SiO₂'s by −1 ± 8%. VASP's force constants, with our own sum, agreed within 3% in two cells.", "cautions": ["Some of these results are doubtful; see the notes after them."], "at_300_k_w_per_m_k": 0.766, "its_standard_error_over_the_cells": 0.01, "by_cell_at_300_k_w_per_m_k": {"1": 0.819, "2": 0.738, "3": 0.728, "4": 0.792, "5": 0.747, "6": 0.768}, "thermal_diffusivity_at_300_k_mm2_per_s": 0.33, "by_temperature_w_per_m_k": {"100 K": 0.389, "150 K": 0.53, "200 K": 0.633, "250 K": 0.709, "300 K": 0.766, "400 K": 0.839, "500 K": 0.881, "600 K": 0.907}, "notes_on_the_results": {"cautions": ["In cells 2 and 5, some interpolated modes away from Γ are imaginary, and are left out."]}}, "minimum_thermal_conductivity": {"method": "Cahill and Pohl's formula, for comparison, with the speeds of sound from Voigt's averages of VASP's r²SCAN+rVV10 elastic constants. For those a learned potential proposed how the ions follow a strain.", "known_error": "For about 75 oxides and nitrides, the value at 300 K was a median 1.0 times the measured one, and 0.7 to 1.6 for eight in ten. Such cells' Young's moduli average about a fifth under the measured ones, so the speeds are probably a tenth low.", "longitudinal_and_transverse_speeds_km_per_s": [4.37, 2.36], "at_300_k_w_per_m_k": 0.83, "at_high_temperature_w_per_m_k": 0.9}, "thermodynamics": {"method": "Our harmonic sums over the same r²SCAN+rVV10 modes of our DFT code, at constant volume.", "known_error": "They weren't checked against measurements. They leave out anharmonicity, expansion, the glass transition and the configurational entropy.", "heat_capacity_j_per_g_k": {"100 K": 0.134, "150 K": 0.2, "200 K": 0.251, "250 K": 0.29, "300 K": 0.319, "400 K": 0.357, "500 K": 0.379, "600 K": 0.393}, "vibrational_entropy_at_300_k_j_per_k_and_mole_of_atoms": 19.9, "zero_point_energy_mev_per_atom": 71.1}, "vibrations": {"method": "Our sums over the same harmonic r²SCAN+rVV10 modes and Allen–Feldman diffusivities of our DFT code, with the cells pooled. A participation ratio is 1 where all atoms share a mode's energy equally.", "known_error": "They weren't checked against measurements. In four cells of various glasses, VASP's wavenumbers agreed within about 5 cm⁻¹ (root mean square). So small a cell describes the lowest band poorly, and overstates a localised mode's participation ratio.", "columns": ["per cent of the modes", "their mean diffusivity in mm²/s", "per cent of the conductivity at 300 K", "their mean participation ratio at Γ", "per cent of the infrared intensity at Γ, by the Born charges of every cell"], "by_wavenumber_per_cm": {"0 to 100": [10.0, 0.551, 22.3, 0.25, 0.7], "100 to 200": [17.5, 0.362, 24.7, 0.34, 5.0], "200 to 300": [16.8, 0.3, 18.3, 0.39, 14.4], "300 to 400": [14.3, 0.286, 13.3, 0.37, 16.9], "400 to 500": [12.7, 0.244, 8.7, 0.3, 15.7], "500 to 600": [8.4, 0.223, 4.4, 0.2, 15.5], "600 to 700": [8.6, 0.25, 4.2, 0.21, 18.3], "700 to 800": [4.2, 0.286, 1.8, 0.22, 7.1], "800 to 900": [4.2, 0.328, 1.7, 0.22, 4.3], "900 to 1000": [3.2, 0.18, 0.5, 0.12, 2.0], "1000 to 1100": [0.2, 0.046, 0.0, 0.05, 0.2]}}, "dielectric_response": {"method": "Perturbation theory in r²SCAN+rVV10 by our DFT code, on a shifted 2×2×2 mesh, with the ions' part from the harmonic modes at Γ. One soft mode can dominate that part in a cell, so these are medians over every cell.", "known_error": "These weren't themselves checked against measurements. In 356 oxide cells both constants were a median 2% above those of a method in VASP, whose static constant erred by about 25% against measured oxides. That one was 1.6 to 1.8 times too high for five of nine films with much La or Zr, and only 0.4 to 0.6 of the four highest measured constants, those of Nb₂O₅, SrTa₂O₆, LaLuO₃ and a bismuth borate.", "electronic_dielectric_constant": 4.48, "static_dielectric_constant": 21.4, "mean_born_charges_e": {"O": -2.53, "Ta": 6.19, "Zr": 5.46}}, "run_times": ["r²SCAN+rVV10 relaxation, perturbation theory with a field and Allen–Feldman sums in our DFT code, 6 runs (98 to 101 atoms): 550 to 739 s each on 16 vCPUs (AMD EPYC)."]}